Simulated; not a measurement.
{"formula": "Cr2B3", "space_group": "Cmcm", "property": "barrier to an atom's migration", "of": {"atom": "B", "mechanism": "vacancy", "path": "the easiest"}, "method": {"name": "r²SCAN in a supercell, on paths from nudged elastic bands in the learned potential PET-OMat", "program": "The DFT code, with UPET 0.3.1 and ASE 3.30 for the paths", "known_error": "For vacancies in eight pure metals in our tests, plain r²SCAN missed measured barriers by 0.12 eV on average."}, "notes": ["The barrier is the least energy, above the lowest form of one isolated vacancy, at which the hops that were found join into an endless path. The energy to make the vacancy, its binding to other defects, and zero-point motion are left out.", "The supercell has 120 atoms and repeats every 9.0 Å, with the crystal's lattice held. The vacancy is neutral, since the crystal is a metal.", "The potential's own figures and the size corrections come from structures that the learned potential PET-OMat relaxed and DFT didn't. The potential was trained on PBE.", "Each energy has its own size correction, for the strain between the defect and its periodic copies, which the potential finds in a cell of 240 atoms.", "PET-OMat takes no spins as input, and learned mostly from parallel ones.", "An element's sites are numbered in the order in which the structure lists them.", "The search follows a limited number of forms and hops, and can miss a lower path.", "Fixed settings of the search for hops, unless a run says otherwise: BFGS relaxes the defect's forms to 0.015 eV/Å or for 150 steps, whichever comes first. Each hop is first relaxed halfway along, in up to 5 of the roomiest ways past the atoms in between. Only hops that may bear on a barrier, and a few more, get a band, by one of those ways. Another way gets one only if its middle lies below that band's top, so a lower way can be missed. A band starts with 5 to 9 images between its ends, and has springs of 1 eV/Å² and the improved tangent. FIRE moves it to 0.3 eV/Å or for 25 steps, and then, with its top image climbing and looser limits for the others, to 0.04 eV/Å or for 80 steps. A band that passes a resting place is split there. A top image that hasn't settled is then moved on its own, by BFGS. A hop is given up if its ends relax to other places, if over 0.12 eV/Å is left on its top image, or if an atom jumps over 2.2 Å between images. In a larger cell BFGS relaxes each form and saddle to 0.01 eV/Å or for 110 steps, with a saddle kept from moving along its band. Any band still running 120 minutes into the search is stopped, and so is any relaxation at 180 minutes.", "Fixed settings of DFT's correction of a hop: it takes up to 10 quasi-Newton steps, which start from the potential's force constants and move no atom over 0.2 Å. They end once the next is predicted to change the energy by under 0.02 eV, or 0.06 after the last that is allowed, and that change is added. A saddle whose first forces reach 0.15 eV/Å (rms) is also tested by a step off it, if any step is left.", "The remaining notes are on the crystal's structure and ground state.", "r²SCAN puts the magnetic metals Cr, Fe and Co too low in energy beside many of their compounds, so one that has been made can seem unstable, most of all where that element is among its competing phases.", "r²SCAN can give a metal moments that are too large, or that the real one lacks, and can choose the wrong order."], "caution": "The crystal's structure or ground state is in some doubt; see the notes after the results.", "structure": {"cell": {"a": 3.012, "b": 18.014, "c": 2.935}, "sites": [["Cr", "4c", 0, 0.0731, 0.25], ["Cr", "4c", 0, 0.7964, 0.25], ["B", "4c", 0, 0.3813, 0.25], ["B", "4c", 0, 0.4762, 0.25], ["B", "4c", 0, 0.6722, 0.25]], "relaxed_in": "r²SCAN", "starting_structure": "a measured one from the Crystallography Open Database"}, "values": {"barrier_eV": 0.81, "path_crosses_the_crystal": "along c", "hops_calculated_in_DFT": [{"between": "B2 and B2", "length_Å": 1.7, "direction": "in the bc plane", "saddle_above_the_lowest_form_eV": 0.81}], "neighbours_of_the_moving_atom": {"at_the_limiting_saddle": "4 B at 2.08 to 2.16 Å and 4 Cr at 2.15 Å", "nearest_other_atom_there": "Cr at 2.95 Å", "nearest_B_there_had_they_not_moved": "2.23 to 2.27 Å", "nearest_B_when_it_is_on_its_lattice_site": "3 at 1.70 Å"}, "size_correction_in_the_barrier_eV": 0.0, "by_the_learned_potential_alone": {"barrier_eV": 0.63, "energies_along_the_limiting_hop_without_size_correction_eV": [0.0, 0.17, 0.47, 0.63, 0.45, 0.15, 0.0], "limiting_hop_bows_by_Å": 0.0}}, "ground_state": {"method": "r²SCAN", "program": "dft", "energy_above_hull_meV_per_atom": 12, "magnetic_order": "antiferromagnetic"}, "notes_on_the_results": {"notes": ["As the potential relaxes it, without DFT, the vacancy is lowest at B2. It is 0.40 eV higher at B1 and 0.74 eV higher at B3.", "The supercell's net moment is 0.2 μB with the vacancy at rest, and 0.0 at the saddle. Each was started from one pattern of spins, and other states of the spins or orbitals, which weren't searched, could shift the barrier.", "On the potential's vacancy and saddle, r²SCAN found forces of 0.17 eV/Å (rms). Relaxing them in r²SCAN moved atoms by up to 0.06 Å. That took 1 step for the vacancy and 3 steps for the saddle.", "Of 20 candidate hops, the potential has a finished band for 9. With no correction for the cell's size, it has the limiting hop's top at 0.63 eV. The lowest hops that this calculation left to the potential are one from B2 to B1, of 1.71 Å along b, with its top at 1.03 eV; one from B1 to B3, of 1.75 Å in the bc plane, at 1.31 eV; one from B2 to B2, of 3.01 Å along a, at 2.14 eV. Those with no finished band include one from B2 to B2, of 4.21 Å along ⟨101⟩, whose roughly relaxed middle lies at 3.64 eV.", "By the potential alone, on structures that it relaxed and with its size corrections, joining hops into one network in the ac plane takes 1.5 eV more than its own easiest path.", "Joining hops into one network in all three directions takes 4.53 eV, by a calculation that rests partly on structures which only the potential relaxed.", "In the supercell the potential has 0.63 eV for the saddle that limits its own easiest path, and on the same structures, with no atom moved, a second potential, MACE-MPA-0, has 0.46 eV.", "The remaining notes are on the crystal's structure and ground state.", "In its magnetic order, a distortion strains the crystal by up to 0.2% and shifts atoms by up to 0.01 Å, which is averaged out in the structure that is given."]}, "run_times": {"this_property": ["The learned potential PET-OMat, relaxations and nudged elastic bands for a vacancy's hops, then single points of the smaller cell in MACE-MPA-0 (119 atoms, at least 9 paths, minima and saddles relaxed again with 239 atoms): 47 min on 16 vCPUs (AMD EPYC).", "The learned potential PET-OMat, finite-difference Hessian to precondition DFT's steps, 2 runs (119 atoms): 2.6 to 2.7 min each on 4 vCPUs (AMD EPYC).", "r²SCAN single point, 7 runs (119 atoms, 72 k-points, spin-polarised): 7.1 to 13 min each on 16 vCPUs (AMD EPYC), summing to 61 min.", "Together these used 29 vCPU-hours."]}}